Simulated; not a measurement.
{"material": "amorphous In₃₈Sn₃₆Zn₂₆ oxide", "family": "amorphous oxide semiconductors", "design": {"base": "Zn", "second": "In", "second_percent": 38, "third": "Sn", "third_percent": 36, "fourth": null, "fourth_percent": 0}, "nominal_atomic_percent": {"In": 14.9, "O": 60.78, "Sn": 14.12, "Zn": 10.2}, "method": "One cell of this glass, which learned potentials quenched from the melt and DFT then relaxed. One cell's values scatter about the glass's. Springs kept the hot anions from pairing. So fast a quench leaves more disorder than a real glass has, and the composition may really crystallise or unmix. VASP then calculated the cells in r²SCAN+rVV10 at one k-point, without spin. A cell counts as relaxed if no force is over 0.15 eV/Å. A learned potential proposes how the ions follow a strain or a field, and directions in which it slides are pinned. That can leave one cell's modulus a fifth too high. The moduli are Voigt's averages, an upper bound. Neighbours are counted within 1.32 times the cation's usual distance to its three nearest anions, and their means are over the cations. The mean bond length averages each kind of bond's median. The formation energy is from the elements' crystals and molecules, whose runs had their own cutoff and k-meshes, with no correction. The electrons' responses are plain r²SCAN's. ε∞ is from our DFT code, by perturbation theory on a 3×3×3 mesh, with the cells as VASP had relaxed them. The ions' part of κ is VASP's, with Born charges from a finite field at one k-point. The spectrum is VASP's, of independent electrons on a 3×3×3 mesh, with the empty bands raised by HSE06's shift. Tauc's line is fitted where α is 30,000 to 200,000 per cm, and no gap is given where it ends well below the cells' lowest transitions. The index is at 633 nm, from our DFT code's ε∞, with that spectrum's dispersion.", "check_against_measurements": {"summary": "Against measurements on dense films and bulk glasses of oxides and oxynitrides, this method's mean error, and its root-mean-square error in a change, were: density 1% low and 5% (45 cases); Young's modulus 18% low and 21% (29 cases); index 1% high and 3% (34 cases); dielectric constant κ 3% low and 37% (76 cases); Tauc gap 13% low and 23% (31 cases, and 1 with no value). Over amorphous materials of all sorts, they were 1% high and 2% for 50 bond lengths, and 1% high and 13% for 53 coordination numbers. No formation energy or thermal conductivity was compared. Those cases had ε∞ from VASP's finite field at one k-point, so the index and κ with our DFT code's ε∞ haven't been compared with measurements.", "properties": {"density": {"bar": "met", "least_change_taken_as_resolved": "12%"}, "Young's modulus": {"bar": "missed, with an error in a change of 21% (23% among films), against a bar of 11% and 64% for predicting no change", "least_change_taken_as_resolved": "26%"}, "refractive index": {"bar": "missed, with an error in a change of 4.1% among films, against a bar of 3.5% and 19% for predicting no change", "least_change_taken_as_resolved": "7%"}, "dielectric constant κ": {"bar": "missed, with an error in a change of 37% (45% among films), against a bar of 15% and 90% for predicting no change", "least_change_taken_as_resolved": "57%"}, "mean bond length": {"bar": "missed, with an error in a change of 2.7% among films, against a bar of 2% and 22% for predicting no change", "least_change_taken_as_resolved": "4%"}, "mean coordination number": {"bar": "missed, with an error in a change of 13% (15% among films), against a bar of 10% and 69% for predicting no change", "least_change_taken_as_resolved": "17%"}}}, "atoms_in_the_cell": {"In": 14, "O": 59, "Sn": 14, "Zn": 10}, "density_g_per_cm3": 6.506, "youngs_modulus_gpa": 116.449, "mean_coordination": 5.474, "mean_bond_length_angstrom": 2.092, "formation_energy_ev_per_atom": -1.748, "static_dielectric_constant": 15.774, "refractive_index": 2.135, "bulk_modulus_gpa": 109.72, "shear_modulus_gpa": 44.006, "electronic_dielectric_constant": 4.309, "hse06_gap_between_levels_at_gamma_ev": 2.148, "failures": [], "structure_from_the_learned_potential": {"cubic_cell_side_angstrom": 10.761, "positions_angstrom": {"In": [[9.239, 5.502, 9.933], [0.025, 8.805, 3.011], [6.574, 6.986, 7.701], [1.138, 7.324, 10.373], [0.051, 10.416, 0.183], [10.583, 2.427, 8.547], [2.08, 0.044, 8.242], [4.963, 9.021, 9.718], [0.112, 5.783, 6.898], [5.193, 10.239, 6.549], [10.585, 0.421, 5.755], [5.038, 1.435, 3.831], [6.597, 4.768, 4.856], [2.04, 3.008, 5.613]], "O": [[8.198, 6.314, 1.014], [7.765, 9.008, 2.48], [9.215, 2.125, 5.759], [8.726, 1.65, 9.396], [4.795, 8.315, 2.767], [4.142, 10.18, 0.654], [3.91, 9.989, 8.202], [0.155, 4.261, 2.766], [7.788, 5.931, 6.324], [0.339, 4.236, 5.522], [6.591, 6.653, 3.866], [1.152, 1.659, 7.027], [10.404, 8.475, 0.966], [6.329, 8.108, 0.305], [9.954, 7.616, 6.331], [4.807, 7.109, 8.815], [9.263, 10.458, 7.279], [7.349, 5.468, 9.067], [9.714, 4.3, 8.094], [5.667, 3.434, 3.559], [6.245, 0.678, 2.084], [1.125, 3.656, 9.637], [10.435, 6.845, 8.823], [8.621, 2.088, 2.853], [1.055, 9.663, 6.652], [2.989, 2.907, 3.76], [0.799, 0.917, 9.569], [6.521, 3.405, 6.522], [2.798, 7.797, 0.771], [1.024, 9.12, 9.284], [2.061, 6.633, 6.678], [1.925, 8.362, 3.735], [6.708, 0.366, 4.722], [6.438, 1.034, 7.58], [3.286, 3.872, 6.997], [0.722, 1.717, 4.248], [8.927, 9.213, 9.536], [8.963, 0.242, 1.074], [3.435, 0.12, 3.436], [4.292, 1.413, 6.024], [0.086, 5.81, 0.672], [4.012, 1.891, 9.353], [4.147, 8.703, 5.59], [6.636, 9.088, 7.737], [5.092, 6.114, 6.244], [3.708, 5.682, 3.727], [9.383, 3.778, 0.492], [6.349, 10.713, 10.113], [5.236, 5.342, 1.131], [0.769, 1.979, 1.33], [3.918, 2.188, 1.6], [1.379, 10.308, 1.9], [9.706, 10.199, 4.118], [8.537, 4.641, 3.885], [9.832, 7.083, 3.6], [2.558, 5.903, 9.447], [2.722, 4.482, 1.0], [6.531, 2.763, 0.215], [4.804, 4.327, 8.862]], "Sn": [[3.072, 9.178, 2.226], [8.364, 2.093, 0.672], [4.708, 7.189, 4.454], [4.879, 2.628, 7.592], [8.083, 0.115, 3.098], [4.08, 4.171, 2.491], [7.777, 10.679, 8.698], [0.781, 3.874, 0.827], [9.912, 3.148, 4.167], [9.5, 5.636, 2.34], [3.604, 5.831, 7.709], [10.261, 8.772, 7.945], [5.104, 1.248, 0.29], [2.067, 1.397, 2.668]], "Zn": [[3.041, 3.656, 9.768], [6.001, 9.491, 1.695], [6.122, 4.582, 10.301], [8.381, 8.459, 0.596], [8.578, 7.097, 5.003], [7.43, 1.635, 6.008], [3.774, 6.24, 0.201], [2.15, 8.357, 5.688], [7.92, 4.29, 7.505], [6.404, 6.809, 1.837]]}}, "structure_relaxed_by_dft": {"cubic_cell_side_angstrom": 10.75, "positions_angstrom": {"In": [[9.235, 5.496, 9.915], [0.022, 8.801, 3.017], [6.581, 6.984, 7.69], [1.141, 7.319, 10.354], [0.049, 10.408, 0.185], [10.564, 2.425, 8.534], [2.104, 0.063, 8.249], [4.925, 8.988, 9.741], [0.089, 5.788, 6.87], [5.193, 10.226, 6.546], [10.59, 0.43, 5.759], [5.038, 1.421, 3.841], [6.596, 4.766, 4.841], [2.045, 3.006, 5.612]], "O": [[8.19, 6.298, 1.016], [7.776, 8.987, 2.509], [9.214, 2.134, 5.766], [8.711, 1.633, 9.397], [4.787, 8.309, 2.764], [4.109, 10.181, 0.648], [3.908, 9.939, 8.19], [0.154, 4.249, 2.755], [7.781, 5.916, 6.314], [0.346, 4.241, 5.508], [6.599, 6.677, 3.883], [1.165, 1.667, 7.025], [10.402, 8.459, 0.968], [6.318, 8.103, 0.324], [9.902, 7.627, 6.326], [4.817, 7.098, 8.809], [9.271, 10.473, 7.287], [7.344, 5.467, 9.054], [9.703, 4.294, 8.083], [5.659, 3.418, 3.557], [6.233, 0.672, 2.094], [1.129, 3.65, 9.619], [10.429, 6.842, 8.802], [8.622, 2.083, 2.856], [1.063, 9.662, 6.652], [2.975, 2.913, 3.752], [0.788, 0.918, 9.557], [6.503, 3.399, 6.502], [2.823, 7.808, 0.739], [1.035, 9.121, 9.277], [2.046, 6.64, 6.678], [1.931, 8.342, 3.726], [6.704, 0.345, 4.738], [6.422, 1.042, 7.581], [3.298, 3.887, 6.977], [0.717, 1.709, 4.235], [8.907, 9.19, 9.522], [8.951, 0.23, 1.083], [3.433, 0.122, 3.433], [4.256, 1.408, 6.024], [0.091, 5.808, 0.667], [3.987, 1.856, 9.322], [4.14, 8.72, 5.568], [6.659, 9.08, 7.68], [5.077, 6.129, 6.235], [3.72, 5.679, 3.707], [9.382, 3.755, 0.461], [6.327, 10.684, 10.096], [5.239, 5.319, 1.143], [0.773, 1.973, 1.32], [3.893, 2.187, 1.578], [1.369, 10.3, 1.906], [9.701, 10.194, 4.132], [8.518, 4.633, 3.859], [9.846, 7.072, 3.615], [2.557, 5.905, 9.437], [2.718, 4.484, 1.001], [6.514, 2.746, 0.212], [4.81, 4.304, 8.859]], "Sn": [[3.066, 9.173, 2.22], [8.35, 2.082, 0.676], [4.697, 7.192, 4.452], [4.874, 2.622, 7.581], [8.08, 0.113, 3.109], [4.075, 4.153, 2.488], [7.762, 10.66, 8.686], [0.781, 3.871, 0.819], [9.903, 3.152, 4.165], [9.505, 5.645, 2.341], [3.599, 5.837, 7.7], [10.26, 8.774, 7.937], [5.083, 1.237, 0.28], [2.064, 1.396, 2.665]], "Zn": [[3.046, 3.647, 9.751], [6.005, 9.479, 1.716], [6.129, 4.576, 10.296], [8.371, 8.45, 0.603], [8.525, 7.128, 4.977], [7.434, 1.632, 6.013], [3.769, 6.213, 0.218], [2.148, 8.361, 5.686], [7.906, 4.279, 7.493], [6.398, 6.791, 1.841]]}}, "run_times": ["r²SCAN response to a field in our DFT code, 4 runs (97 to 102 atoms): 27 to 31 s each on one H100."]}